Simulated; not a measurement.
{"formula": "SmBO3", "space_group": "P-1", "property": "point defect", "of": {"defect": "Be on B's site", "site": ["B", "2i", 0.0228, 0.7861, 0.2405]}, "method": {"name": "r²SCAN supercell at one k-point, searched from several starting structures in PBEsol, corrected for its size, and set against HSE06's band edges", "program": "VASP 6.6.1, with our DFT code for the band edges and the permittivity, and pydefect 0.10.1 for the correction", "known_error": "Twenty-four acceptors' levels were 0.26 eV from measured ones on average, and mostly too deep; formation energies were 0.5 eV off for Schottky and Frenkel pairs, nearly all in halides, and a like calculation of neutral oxygen vacancies was 0.8 eV off."}, "notes": ["This Be has no valence electron left to give once the defect's charge is −1, so at +1 the further holes are on the host's atoms. Only the nearest neighbours are listed, so longer bonds may be left out.", "The remaining notes are on the crystal's structure and ground state.", "A measured crystal that otherwise matches it is reported with a distortion to a lower symmetry, which the calculated one lacks.", "A real form can lie above another if it is made at high pressure or temperature. DFT can also misrank two forms, as r²SCAN puts rutile above anatase, and hcp Co above bcc.", "Sm is calculated as trivalent, with its 4f electrons held in the core, so their moment and levels are left out. Its PAW file is pslibrary's, regenerated with an added f projector that was set by agreement with VASP.", "Sm's empty 4f level may really lie below the conduction band, and narrow the gap.", "The gap in r²SCAN is usually too narrow, unless a real 4f level lies inside it."], "caution": "Some of these results are doubtful; see the notes after them.", "structure": {"cell": {"a": 6.234, "b": 6.487, "c": 6.492, "alpha": 93.09, "beta": 107.91, "gamma": 107.44}, "sites": [["Sm", "2i", 0.0589, 0.3455, 0.271], ["Sm", "2i", 0.4377, 0.2178, 0.8133], ["B", "2i", 0.0228, 0.7861, 0.2405], ["B", "2i", 0.4905, 0.2712, 0.2763], ["O", "2i", 0.0304, 0.0261, 0.7706], ["O", "2i", 0.0891, 0.3636, 0.6464], ["O", "2i", 0.1499, 0.717, 0.1281], ["O", "2i", 0.3752, 0.3845, 0.1279], ["O", "2i", 0.3781, 0.8343, 0.7971], ["O", "2i", 0.4541, 0.2661, 0.4708]], "relaxed_in": "r²SCAN", "starting_structure": "a measured one from the Crystallography Open Database"}, "values": {"stable_charges": null, "transition_levels": null, "formation_energy_with_fermi_level_at_valence_band_top_eV": null, "formation_energy_with_fermi_level_in_mid_gap_eV": null}, "ground_state": {"method": "r²SCAN", "program": "our DFT code", "energy_above_hull_meV_per_atom": 10, "magnetic_order_without_4f_moments": "none"}, "notes_on_the_results": {"notes": ["Charges from +3 to −1 were calculated, in a supercell of 100 atoms whose images lie 10.3 Å apart. There, at one mean-value k-point, away from Γ, VASP relaxed 18 defect structures with PBEsol, and then, with r²SCAN, the best at each charge that the defect held. A relaxation stops, often at its first step in the second functional, once it is predicted to gain under 4 meV more in the first or 8 meV in the second, and that gain is counted. One that runs out of steps may have up to 50 meV left. The size correction (after Kumagai and Oba) uses a static permittivity of 9.7 to 14.3 by axis. Of two sites it is on the one that is lowest at a charge of −1, by 0.03 eV in PBEsol. Its other charges were started only there, and on another site its levels may differ.", "The band edges are HSE06's, by our DFT code, 7.0 eV apart. Aligned by the mean electrostatic potential, HSE06's valence-band top lies 0.81 eV below r²SCAN's, and its conduction-band bottom 0.34 eV above r²SCAN's, whose gap is 5.82 eV with the supercell's settings. The 4f electrons of Sm are held in the core, so any band edge, level or trapping that they would bring is left out. Unless it is said below, a deep level stays put while those edges move, so its depth changes by that edge's shift.", "The defect's levels aren't settled, since at a charge of +3 and 0 a run didn't finish or didn't settle.", "The study goes on without counting those runs of the defect, so none of the numbers below is settled. As the Fermi level rises through the gap, the defect's charge goes from +2 to +1, then 0, then −1. (+2/+1) lies 0.65 eV above the valence-band top and 6.32 eV below the conduction-band bottom. (+1/0) lies 0.82 eV above the valence-band top and 6.15 eV below the conduction-band bottom. (0/−1) lies 1.24 eV above the valence-band top and 5.73 eV below the conduction-band bottom. A missing state could only deepen the acceptor level.", "At a charge of −1, it has 3 O at 1.49 to 1.56 Å, where B had 3 O at 1.35 to 1.40 Å. At a charge of 0, with one unpaired electron and 64% of the atoms' spin on one O, it has 3 O at 1.48 to 1.53 Å, where B had 3 O at 1.35 to 1.40 Å. At a charge of +1, it has 4 O at 1.54 to 1.68 Å, where B had 3 O at 1.35 to 1.40 Å, and lies 0.8 Å off the site, and 2 O atoms have moved 0.8 to 1.0 Å off their sites, and two O have formed a bond of 1.51 Å. At a charge of +2, with one unpaired electron and 73% of the atoms' spin on two O, it has 4 O at 1.50 to 1.75 Å, where B had 3 O at 1.35 to 1.40 Å, and lies 0.9 Å off the site, and 2 O atoms have moved 0.8 to 0.9 Å off their sites, and two O have formed a bond of 1.38 Å.", "Formation energy, not settled: −0.33 eV with the Fermi level in mid-gap (0.45 eV at the valence-band top and −3.81 eV at the conduction-band bottom), under the conditions of growth that favour the defect most, with chemical potentials, counted from the elements at 0 K, of −4.86 eV for Be and −5.66 eV for B, in equilibrium with O₂ gas at 1000 K and 1 bar, solid Sm₂O₃ from the Materials Project and solid BeO from the Materials Project. Where the energy is below zero, the defect would form until it had moved the Fermi level.", "At a charge of 0 the defect can capture an electron from the conduction-band bottom, which frees 5.73 eV. Its luminescence isn't settled, since its levels aren't, so these numbers are only for information. The atoms then move, by 3.3 amu^½ Å in mass-weighted distance, and give 1.32 eV to phonons, so the emission peaks at 4.41 eV. Of that relaxation, 0.38 eV is the correction for the cell's size, mostly for the ions' polarisation beyond it. The motion and its forces are only those within the cell. By the forces that set off that motion, the phonons' mean energy is 64 meV, and so the Huang–Rhys factor is 21. That makes the band 0.68 eV wide at half its height in the cold, and 0.74 eV at 300 K. The two states' parabolas cross 3.7 eV up, which is the classical barrier to capture without light. Any error in HSE06's gap passes into these energies.", "At a charge of +3 and 0 at least one starting structure didn't settle, or rearranged the whole cell, and is left out.", "The remaining notes are on the crystal's structure and ground state.", "The crystal's relaxation began in space group P1 with 20 atoms in the primitive cell, and ended within 0.03 Å of the higher symmetry of space group P-1.", "The crystal lies 10 meV per atom above another structure of this formula, one built by analogy with a form of GdBO₃, in space group C2/c."]}, "run_times": {"this_property": ["Our DFT code, r²SCAN single point (20 atoms, 48 k-points): 20 s on 4 vCPUs (Intel Xeon).", "Our DFT code, HSE06 single point with band energies (20 atoms, 3×3×3 k-mesh, bands at 4 k-points): 2.5 min on 16 vCPUs (Intel Xeon).", "Our DFT code, r²SCAN single point with band energies (20 atoms, 100 k-points, bands at 4 k-points): 6 s on 16 vCPUs (AMD EPYC).", "Our DFT code, r²SCAN DFPT Γ-point phonons, permittivity and Born charges with their ground state (20 atoms, 48 k-points): 15 min on 16 vCPUs (AMD EPYC).", "pydefect, finite-size charge corrections, 20 runs: 2 to 3 s each on 4 vCPUs, summing to 49 s.", "Its runs, timed or not, include those on the perfect crystal, and any on an element, but not those behind its hull of competing phases."]}}